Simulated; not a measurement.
{"formula": "CaHCl3", "space_group": "P2_1/c", "property": "spin–orbit splittings at the band edges", "method": {"name": "r²SCAN with spin–orbit coupling", "program": "dft", "known_error": "In our tests on 11 semiconductors with no atom heavier than tellurium, r²SCAN's split-off energies were typically 5% under the measured ones (in Carrier and Wei, arXiv:cond-mat/0403409), while its gaps are usually too narrow, and its spin splittings have had only one test against measurement (Sakano et al., arXiv:1205.3005)."}, "notes": ["The bands, and so the gap, were made self-consistent with spin–orbit coupling, with no atom moved.", "The crystal has an inversion, which with time reversal keeps every level twofold, so no band's spins are split.", "Coordinates of k are in the reciprocal axes of the conventional cell.", "The remaining notes are on the crystal's structure and ground state.", "The gap of a halide in r²SCAN+rVV10 is typically 25 to 35% too narrow, by our tests."], "caution": "The crystal's structure or ground state is in some doubt; see the notes after the results.", "values": {"r²SCAN_gap_without_the_coupling_eV": 6.22, "r²SCAN_gap_with_the_coupling_eV": 6.22, "valence_top_at": "near k = (0.17, 0, −0.17)", "conduction_bottom_at": "near k = (0.27, 0, −0.63)", "valence_spin_splitting_meV": 0, "valence_spin_splitting_coefficient_α_eV_Å": 0, "conduction_spin_splitting_meV": 0, "conduction_spin_splitting_coefficient_α_eV_Å": 0}, "structure": {"cell": {"a": 6.486, "b": 7.093, "c": 10.36, "beta": 117.97}, "sites": [["Ca", "4e", 0.1515, 0.1355, 0.2099], ["H", "4e", 0.3085, 0.5524, 0.0855], ["Cl", "4e", 0.122, 0.1659, 0.9341], ["Cl", "4e", 0.2486, 0.6446, 0.9256], ["Cl", "4e", 0.3974, 0.0107, 0.7377]], "relaxed_in": "r²SCAN+rVV10", "starting_structure": "a calculated one from the Alexandria database"}, "ground_state": {"method": "r²SCAN+rVV10", "program": "dft", "energy_above_hull_meV_per_atom": 37, "magnetic_order": "none"}, "notes_on_the_results": {"notes": ["Without the coupling, neither edge is a threefold level that lies clear of the other bands, so no split-off energy is given.", "The remaining notes are on the crystal's structure and ground state.", "The crystal's relaxation moved far from the starting structure.", "The crystal's strongest bonds, judged by their lengths, formed layers before its relaxation, and now form a three-dimensional network."]}, "run_times": {"this_property": ["r²SCAN single point (20 atoms, 24 k-points): 5 s on 4 vCPUs (AMD EPYC).", "r²SCAN single point (20 atoms, 90 k-points): 6 s on 16 vCPUs (Intel Xeon).", "r²SCAN single point with band energies, 3 runs (20 atoms, 24 k-points): from 10 s (bands at 26 k-points) to 19 s (bands at 81 k-points) on 16 vCPUs (Intel Xeon), summing to 44 s.", "r²SCAN+SOC single point with band energies (20 atoms, 24 k-points, with a search for the band edges over many further k-points): 11 s on 16 vCPUs (AMD EPYC).", "Together these used 17 vCPU-minutes."]}}